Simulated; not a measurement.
{"formula": "Ba3Au8Ga3", "space_group": "C2/m", "property": "Bader charges", "method": {"name": "r²SCAN, with Bader's analysis of the density", "program": "our DFT code", "known_error": "In our tests on over 100 crystals, our DFT code's and VASP's mean charges of an element differed by 0.01 e in the median, and by about 0.3 e at most, in perchlorates, where our DFT code's match a calculation with all the electrons."}, "notes": ["Sites are numbered by element in the order of the structure's list, and are given only where an element's atoms differ by 0.05 e or more.", "A Bader charge is not an oxidation state: in a salt it's usually smaller, and in an alloy it also counts how the atoms share the space.", "Our own script averages the atoms' charges, and gives any maximum of the density on a bond between two like atoms of a non-metal or metalloid to those atoms.", "Electrons between the atoms, as in an electride, count as an atom's unless the density has a maximum there.", "The values leave out spin–orbit coupling."], "structure": {"cell": {"a": 17.297, "b": 4.577, "c": 9.616, "beta": 119.75}, "sites": [["Ba", "2a", 0, 0, 0], ["Ba", "4i", 0.2964, 0, 0.3412], ["Au", "4i", 0.1019, 0, 0.3808], ["Au", "4i", 0.1433, 0, 0.8556], ["Au", "4i", 0.3614, 0, 0.7573], ["Au", "4i", 0.4767, 0, 0.2911], ["Ga", "2c", 0, 0, 0.5], ["Ga", "4i", 0.3229, 0, 0.9903]], "relaxed_in": "r²SCAN", "starting_structure": "a calculated one from the Alexandria database"}, "values": {"mean_charges_e": {"Ba": 1.36, "Au": -0.69, "Ga": 0.48}, "charges_of_unlike_sites_e": {"Au1": -0.69, "Au2": -0.81, "Au3": -0.75, "Au4": -0.5}, "mean_basin_volumes_Å3": {"Ba": 24.8, "Au": 25.8, "Ga": 16.5}}, "ground_state": {"method": "r²SCAN", "program": "our DFT code", "energy_above_hull_meV_per_atom": 62, "magnetic_order": "none"}, "run_times": {"this_property": ["Our DFT code, r²SCAN single point with Bader charges (14 atoms, 288 k-points): 15 s on 16 vCPUs (AMD EPYC)."]}}